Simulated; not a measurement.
{"formula": "Ba6Si2I3Br", "space_group": "C2/m", "property": "orbital make-up of the electronic states", "method": {"name": "r²SCAN+rVV10, with Löwdin's projections of the states", "program": "our DFT code", "known_error": "In our tests on 61 crystals, our DFT code and VASP agreed within 0.05 eV on a centre and 1 point on a share nine times in ten, but another choice of orbitals often changes a share by 10 to 60% of itself, and typically moves a centre by 0.1 eV, or by 0.3 for an early metal's d and 0.7 for a metal's p."}, "notes": ["Our DFT code projects the states on free atoms' orbitals, made orthogonal by Löwdin's method, and our own script averages over energy, so counts and shares are approximate.", "A shell's centre is the mean energy of the middle 80% of its filled states, over all its element's atoms, and its marks are the means around their 10% and 90% points. Its count includes its share of the bonds, so a formally empty shell has one too.", "Energies are from the Fermi level, and states are counted down to −17 eV. A shell may have gaps between its marks, so its centre is a mean and needn't be a level. Weight in a distant band can pull a mark far out, and the centre too.", "Densities of states are of both spins, and are converged to about 5%, except beside narrow peaks and in dips. Those at the Fermi level are averaged over about 0.1 eV, so beside a steep edge they take in its tail.", "The rest of the states lies in shells that aren't named, such as most elements' outer s, or in no orbital, as between the atoms. Most metals' empty p shells aren't projected on, so their neighbours' counts and shares take in part of that weight.", "The empty d shell of Ba is projected on for the shares, and not for the counts.", "The d shell of Ba is wide enough to take in part of the neighbours' states, so its weight at the Fermi level can be too high.", "These states are calculated without spin–orbit coupling, which would split Ba 5p, Br 4p and I 5p."], "caution": "The crystal's structure or ground state is in some doubt; see the notes after the results.", "values": {"filled_shells": {"Ba 5p": {"electrons_per_atom": 6.0, "centre_eV": -14.1, "lower_mark_eV": -14.8, "upper_mark_eV": -13.6}, "Si 3p": {"electrons_per_atom": 4.4, "centre_eV": -0.49, "lower_mark_eV": -1.6, "upper_mark_eV": -0.2}, "I 5p": {"electrons_per_atom": 5.7, "centre_eV": -4.74, "lower_mark_eV": -5.3, "upper_mark_eV": -4.4}, "Br 4p": {"electrons_per_atom": 5.8, "centre_eV": -5.75, "lower_mark_eV": -6.0, "upper_mark_eV": -5.4}}, "states_at_the_fermi_level_per_eV_per_atom": 0.15, "mean_states_per_eV_per_atom_in_ranges_from_the_fermi_level": {"−1.5 to 0 eV": 0.67, "−0.3 to 0 eV": 0.89, "0 to 0.3 eV": 0.075, "0 to 1.5 eV": 0.4}, "shares_at_the_fermi_level_percent": {"Ba 5d": 48, "Si 3p": 47, "I 5p": 1, "the rest": 4}, "states_at_the_fermi_level_per_eV_per_atom_of_its_element": {"Ba 5d": 0.15, "Si 3p": 0.43, "I 5p": 0.005, "Br 4p": 0.001}}, "structure": {"cell": {"a": 21.691, "b": 4.862, "c": 9.937, "beta": 105.26}, "sites": [["Ba", "4i", 0.1685, 0, 0.6129], ["Ba", "4i", 0.1767, 0, 0.0548], ["Ba", "4i", 0.4845, 0, 0.2536], ["Si", "4i", 0.3391, 0, 0.1804], ["I", "2a", 0, 0, 0], ["I", "4i", 0.3413, 0, 0.6723], ["Br", "2c", 0, 0, 0.5]], "relaxed_in": "r²SCAN+rVV10", "starting_structure": "a calculated one from the Alexandria database"}, "ground_state": {"method": "r²SCAN+rVV10", "program": "our DFT code", "energy_above_hull_meV_per_atom": 33, "magnetic_order": "none"}, "notes_on_the_results": {"notes": ["Within 1.5 eV of the Fermi level the density of states, per eV and atom and averaged over about 0.1 eV, is highest (1.70) at −0.40 eV. It stays above half of that from −0.53 to −0.12 eV. Unaveraged, it is under 0.002, as in a gap or a very light band, from about −4.22 to −1.12 eV.", "The remaining notes are on the crystal's structure and ground state.", "The ground state's bands, in r²SCAN+rVV10, touch or overlap only slightly, and that functional can close a real gap."]}, "run_times": {"this_property": ["Our DFT code, r²SCAN+rVV10 single point with density of states, 2 runs (12 atoms, 256 k-points, 1,372-point k-mesh for the density of states): 3.3 min each on 16 vCPUs (Intel Xeon).", "Of these, the runs added for the analysis of the shells (methods run: r²SCAN+rVV10) used 53 vCPU-minutes.", "Of these, the runs added for the analysis of the Fermi level (methods run: r²SCAN+rVV10) used 53 vCPU-minutes.", "A calculation may also rest on runs that weren't added for it."]}}